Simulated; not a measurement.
{"formula": "La8As4Se3", "space_group": "C2/m", "property": "orbital make-up of the electronic states", "method": {"name": "r²SCAN+rVV10, with Löwdin's projections of the states", "program": "our DFT code", "known_error": "In our tests on 61 crystals, our DFT code and VASP agreed within 0.05 eV on a centre and 1 point on a share nine times in ten, but another choice of orbitals often changes a share by 10 to 60% of itself, and typically moves a centre by 0.1 eV, or by 0.3 for an early metal's d and 0.7 for a metal's p."}, "notes": ["Our DFT code projects the states on free atoms' orbitals, made orthogonal by Löwdin's method, and our own script averages over energy, so counts and shares are approximate.", "A shell's centre is the mean energy of the middle 80% of its filled states, over all its element's atoms, and its marks are the means around their 10% and 90% points. Its count includes its share of the bonds, so a formally empty shell has one too.", "Energies are from the Fermi level, and states are counted down to −12 eV, or −17 for La 5d, As 4s, As 4p and Se 4p. A shell may have gaps between its marks, so its centre is a mean and needn't be a level. Weight in a distant band can pull a mark far out, and the centre too.", "Densities of states are of both spins, and are converged to about 5%, except beside narrow peaks and in dips. Those at the Fermi level are averaged over about 0.1 eV, so beside a steep edge they take in its tail.", "The rest of the states lies in shells that aren't named, such as most elements' outer s, or in no orbital, as between the atoms. Most metals' empty p shells aren't projected on, so their neighbours' counts and shares take in part of that weight.", "The d shell of La is wide enough to take in part of the neighbours' states, so its weight in the filled states and at the Fermi level can be too high.", "The f shell of La is empty in the free atom, so its count is mixed in from other states, and its weight in the filled states and at the Fermi level depends much on the projection.", "These states are calculated without spin–orbit coupling, which would split Se 4p."], "structure": {"cell": {"a": 12.193, "b": 12.224, "c": 8.637, "beta": 134.93}, "sites": [["La", "4g", 0, 0.2469, 0], ["La", "4h", 0, 0.2529, 0.5], ["La", "4i", 0.2481, 0, 0.4909], ["La", "4i", 0.2516, 0, 0.0046], ["As", "2a", 0, 0, 0], ["As", "2d", 0, 0.5, 0.5], ["As", "4e", 0.25, 0.25, 0], ["Se", "2c", 0, 0, 0.5], ["Se", "4f", 0.25, 0.25, 0.5]], "relaxed_in": "r²SCAN+rVV10", "starting_structure": "a calculated one from the Alexandria database"}, "values": {"filled_shells": {"La 5d": {"electrons_per_atom": 2.0, "centre_eV": null, "lower_mark_eV": null, "upper_mark_eV": -0.3}, "La 4f": {"electrons_per_atom": 0.2, "centre_eV": -2.24, "lower_mark_eV": -4.8, "upper_mark_eV": -0.2}, "As 4s": {"electrons_per_atom": 1.5, "centre_eV": -10.48, "lower_mark_eV": -10.7, "upper_mark_eV": -10.1}, "As 4p": {"electrons_per_atom": 3.7, "centre_eV": -2.56, "lower_mark_eV": -3.3, "upper_mark_eV": -1.9}, "Se 4p": {"electrons_per_atom": 4.5, "centre_eV": -4.19, "lower_mark_eV": -4.9, "upper_mark_eV": -3.3}}, "states_at_the_fermi_level_per_eV_per_atom": 0.5, "mean_states_per_eV_per_atom_in_ranges_from_the_fermi_level": {"−1.5 to 0 eV": 0.27, "−0.3 to 0 eV": 0.58, "0 to 0.3 eV": 0.46, "0 to 1.5 eV": 0.83}, "shares_at_the_fermi_level_percent": {"La 5d": 79, "La 4f": 10, "As 4p": 4, "Se 4p": 2, "the rest": 5}, "states_at_the_fermi_level_per_eV_per_atom_of_its_element": {"La 5d": 0.74, "La 4f": 0.092, "As 4s": 0.003, "As 4p": 0.075, "Se 4p": 0.054}}, "ground_state": {"method": "r²SCAN+rVV10", "program": "our DFT code", "energy_above_hull_meV_per_atom": 44, "magnetic_order": "none"}, "notes_on_the_results": {"notes": ["Part of La 5d lies far down, among the s bands, which pull its lower mark down to −7.9 eV, and can pull its centre too, which comes out at −2.59 eV, so neither is given as a value.", "Within 1.5 eV of the Fermi level the density of states, per eV and atom and averaged over about 0.1 eV, is highest (1.90) at the upper end of that range. Unaveraged, it is under 0.002, as in a gap or a very light band, from about −1.32 to −1.12 eV."]}, "run_times": {"this_property": ["Our DFT code, r²SCAN+rVV10 single point with density of states (15 atoms, 150 k-points, 1,100-point k-mesh for the density of states): 98 s on 16 vCPUs (AMD EPYC)."]}}